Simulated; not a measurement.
{"formula": "Gd2RuOsP2O2", "space_group": "P-4m2", "property": "magnetic ground state among collinear orders", "method": {"name": "r²SCAN", "program": "dft", "known_error": "On compounds whose moments are Gd's in our tests, it told rightly whether a magnet has a net moment or is an antiferromagnet in 74 of 88, and gave a net moment to 14 of the 68 antiferromagnets. Its competing phases and elements may have used any of our builds. Put on one zero, their energies agreed within 0.13 meV per atom in nine of ten, but about one magnetic run in fifty ended in another state."}, "notes": ["The moments are spins alone, and a site's is that within a sphere whose radius is about 0.4 of its atom's shortest bond.", "The values with spin–orbit coupling rest on a further run, with no atom moved and the spins started along c. All the others leave it out.", "r²SCAN can choose the wrong magnetic order in a metal."], "caution": "Some of these results are doubtful; see the notes after them.", "structure": {"cell": {"a": 3.986, "c": 8.051}, "sites": [["Gd", "2g", 0, 0.5, 0.3625], ["Ru", "1a", 0, 0, 0], ["Os", "1b", 0.5, 0.5, 0], ["P", "2g", 0, 0.5, 0.8516], ["O", "1c", 0.5, 0.5, 0.5], ["O", "1d", 0, 0, 0.5]], "relaxed_in": "r²SCAN", "starting_structure": "a calculated one from the Open Quantum Materials Database"}, "values": {"magnetic_order": "antiferromagnetic", "kind_of_order_is_decided_in_this_method": true, "net_moment_μB_per_formula_unit": 0.0, "site_moments_μB": {"Gd": [6.85, -6.85]}, "with_spin_orbit": {"sizes_of_spin_moments_μB": {"Gd": 6.82}}, "without_it_on_the_same_k_points": {"sizes_of_spin_moments_μB": {"Gd": 6.85}}, "list_of_orders": [{"order": "the ground state's order (spins opposed in all of the Gd–Gd pairs at 3.59 Å, none at 3.98 Å and all at 6.49 Å)", "energy_meV_per_magnetic_atom": -6.2}, {"order": "spins opposed in all of the Gd–Gd pairs at 3.59 Å, none at 3.98 Å and none at 6.49 Å", "energy_meV_per_magnetic_atom": -5.5}, {"order": "spins opposed in half of the Gd–Gd pairs at 3.59 Å, all at 3.98 Å and half at 6.49 Å", "energy_meV_per_magnetic_atom": -5.0}, {"order": "spins opposed in half of the Gd–Gd pairs at 3.59 Å, half at 3.98 Å and half at 6.49 Å", "energy_meV_per_magnetic_atom": -3.8}, {"order": "parallel spins", "energy_meV_per_magnetic_atom": 0}]}, "ground_state": {"method": "r²SCAN", "program": "dft", "energy_above_hull_meV_per_atom": 0}, "notes_on_the_results": {"notes": ["By their coarse meshes of k-points, the list's energies can be several meV off.", "Spins are opposed in all of the Gd–Gd pairs at 3.58 Å and in none at 3.99 Å. The spins form alternating (001) layers, 2.2 to 5.8 Å apart.", "This is the lowest state found from seven collinear starts. The list's distances and energies, per Gd, are from rougher runs with fewer k-points, on the structure relaxed from parallel spins. With the two compared states relaxed and with the full k-points, this state lies 6.1 meV per Gd below parallel spins. The list leaves out further states, from −0.9 up."]}}